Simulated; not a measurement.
{"formula": "La3InS6", "space_group": "P2_12_12", "property": "second-order optical susceptibility", "method": {"name": "r²SCAN perturbation theory to third order, for the electrons at low frequency with the ions held", "program": "The DFT code, with our own scripts for the figures over directions", "known_error": "In our tests on CdTe, ZnGeP₂, GaAs and ZnO, whose gaps in r²SCAN are under 1.5 eV, the largest entries were 1.2, 1.2, 1.35 and 3.2 times those measured with infrared light (ZnO's by Zu et al., arXiv:2304.14532), and a smaller entry was far rougher."}, "notes": ["The response has local fields but no excitons, and keeps r²SCAN's own gap, which is about 1.4 eV on its k-mesh, though a mesh can miss the band edges.", "d is half of χ⁽²⁾, in Voigt's notation with x, y and z along a, b and c. Symmetry, and Kleinman's at low frequency, gives the entries that aren't listed, and all change sign in the inverted crystal.", "A powder's d is Kurtz and Perry's root mean square over orientations, which ignores phase matching. The largest d is a size, without its sign.", "Miller's ratio is the powder's d over the cube of the mean linear susceptibility.", "The remaining notes are on the crystal's structure and ground state.", "The gap in r²SCAN is typically 20 to 30% too narrow, by our tests."], "values": {"powder_d_pm_per_V": 1.36, "largest_d_with_pump_and_harmonic_polarised_alike_pm_per_V": 1.86, "light_polarised_for_that_d": "at θ = 55° from z and φ = 45° from x", "d_pm_per_V": {"d14": -1.61}, "refractive_indices_for_light_polarised": {"along a": 2.621, "along b": 2.682, "along c": 2.615}, "miller_ratio_pm_per_V": 0.006}, "structure": {"cell": {"a": 14.012, "b": 17.003, "c": 4.09}, "sites": [["La", "4c", 0.0355, 0.2203, 0.2474], ["La", "4c", 0.1914, 0.6421, 0.2463], ["La", "4c", 0.2486, 0.3899, 0.2427], ["In", "2a", 0, 0, 0.9244], ["In", "2b", 0, 0.5, 0.7462], ["S", "4c", 0.0193, 0.3984, 0.2461], ["S", "4c", 0.103, 0.912, 0.2628], ["S", "4c", 0.1058, 0.1068, 0.7489], ["S", "4c", 0.114, 0.7432, 0.7476], ["S", "4c", 0.1767, 0.2823, 0.7447], ["S", "4c", 0.1861, 0.5168, 0.7459]], "relaxed_in": "r²SCAN", "starting_structure": "a measured one from the Crystallography Open Database"}, "ground_state": {"method": "r²SCAN", "program": "dft", "energy_above_hull_meV_per_atom": 0, "magnetic_order": "none"}, "run_times": {"this_property": ["r²SCAN DFPT Raman tensors and χ⁽²⁾ with their ground state (40 atoms, 24 k-points, 48-point k-mesh for the density and further k-points of its own for the field's response): 32 min on 16 vCPUs (Intel Xeon)."]}}